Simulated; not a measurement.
{"formula": "Au6In2Ga", "space_group": "P-3m1", "property": "Bader charges", "method": {"name": "r²SCAN, with Bader's analysis of the density", "program": "our DFT code", "known_error": "In our tests on over 100 crystals, our DFT code's and VASP's mean charges of an element differed by 0.01 e in the median, and by about 0.3 e at most, in perchlorates, where our DFT code's match a calculation with all the electrons."}, "notes": ["A Bader charge is not an oxidation state: in a salt it's usually smaller, and in an alloy it also counts how the atoms share the space.", "Our own script averages the atoms' charges, and gives any maximum of the density on a bond between two like atoms of a non-metal or metalloid to those atoms.", "Electrons between the atoms, as in an electride, count as an atom's unless the density has a maximum there.", "The values leave out spin–orbit coupling."], "structure": {"cell": {"a": 5.677, "c": 6.831}, "sites": [["Au", "6i", 0.1688, 0.8312, 0.2909], ["In", "2d", "1/3", "2/3", 0.687], ["Ga", "1a", 0, 0, 0]], "relaxed_in": "r²SCAN", "starting_structure": "a calculated one from the Alexandria database"}, "values": {"mean_charges_e": {"Au": -0.41, "In": 0.83, "Ga": 0.77}, "mean_basin_volumes_Å3": {"Au": 22.9, "In": 19.2, "Ga": 14.7}}, "ground_state": {"method": "r²SCAN", "program": "our DFT code", "energy_above_hull_meV_per_atom": 75, "magnetic_order": "none"}, "run_times": {"this_property": ["Our DFT code, r²SCAN single point with Bader charges (9 atoms, 486 k-points): 27 s on 4 vCPUs (AMD EPYC)."]}}